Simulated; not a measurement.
{"material": "amorphous Si₇₀Al₃₀ oxide", "family": "silicate, aluminate and oxynitride glasses", "design": {"Al": 30, "Mg": 0, "Sr": 0, "La": 0, "Y": 0, "Sc": 0, "Ta": 0, "Ti": 0, "nitrogen": 0}, "nominal_atomic_percent": {"Si": 24.56, "Al": 10.53, "O": 64.91}, "method": "A learned potential (a NEP fitted to r²SCAN) cooled 16 melts of about 399 atoms from 3900 K at 7 K/ps in LAMMPS. Anions were kept from pairing in the melts, and any percentage of N in the name is of the anions. The densities and neighbours are the potential's, at 300 K, over the 16 that stayed amorphous. The mean coordination counts the anions around a cation, which lie within 2.4 Å of Al and 2.1 Å of Si. The neighbours are counted in the same way. The rest are means over small cells, which the potential quenched faster. r²SCAN in the DFT code relaxed the atoms without spin, in a cell whose volume the potential had set, and HSE06 was run on the result. A gap lies between a cell's highest filled and lowest empty levels at Γ, so tail and defect states count. The formation energy is from the elements' crystals and O₂ and N₂ molecules, with no correction. The quench is many orders of magnitude faster than any real melt's, and the glass has no hydrogen or pores, so a deposited film may be denser or lighter. This composition may crystallise or unmix when it is really melted.", "check_against_measurements": {"summary": "This method's density was compared with 56 measurements on bulk silicate, aluminate and oxynitride glasses, of which 23 were new after the potential's last refit. It was 4% low on average and 11% low at worst, in the only glass with Ta, and a change between two glasses was off by 3.7% (root mean square). Only one glass had Ti, and every one with nitrogen also had Mg, Sr, Sc, Y or La. The number density is the same quantity over the known mean mass, so it has the same errors. No deposited film was compared, and nor was any gap, formation energy or coordination number.", "properties": {"density": {"bar": "met", "least_change_taken_as_resolved": "8%"}, "number density": {"bar": "met", "least_change_taken_as_resolved": "8%"}}}, "density_g_per_cm3": {"mean": 2.328, "standard_error": 0.008}, "atoms_per_nm3": {"mean": 69.659, "standard_error": 0.232}, "mean_coordination": {"mean": 4.047, "standard_error": 0.006}, "formation_energy_ev_per_atom": {"mean": -2.941, "standard_error": 0.006}, "r2scan_gap_ev": {"mean": 4.887, "standard_error": 0.09}, "hse06_gap_ev": {"mean": 6.002, "standard_error": 0.094}, "each_glass_density_g_per_cm3": [2.364, 2.309, 2.346, 2.292, 2.317, 2.277, 2.326, 2.312, 2.306, 2.32, 2.363, 2.314, 2.4, 2.333, 2.353, 2.311], "neighbours": {"Al": {"O": {"number": 4.156, "distance_angstrom": 1.799}}, "Si": {"O": {"number": 4.001, "distance_angstrom": 1.626}}}, "small_cells": {"asked": 6, "relaxed": 6, "with_hse06": 6, "whose_relaxation_ended_early": 0, "with_crystalline_order": 0}, "run_times": ["a learned potential's quench at 7 K/ps in LAMMPS, 4 melts to a run, 4 runs (399 atoms): 3,683 to 3,754 s each on 4 vCPUs (AMD EPYC).", "a learned potential's quench of 6 small cells in LAMMPS (80 atoms): 181 s on 4 vCPUs (AMD EPYC).", "r²SCAN relaxation, 6 runs (77 to 80 atoms): 15 to 82 s each on 16 vCPUs (AMD EPYC, Intel Xeon).", "r²SCAN single point, 6 runs (77 to 80 atoms): 7 to 23 s each on 16 vCPUs (Intel Xeon).", "HSE06 single point, 6 runs (77 to 80 atoms): 16 to 37 s each on 16 vCPUs (Intel Xeon)."]}